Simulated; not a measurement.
{"formula": "RbCrI3", "space_group": "C2/c", "property": "electric field gradients and quadrupole couplings", "method": {"name": "r²SCAN+U+rVV10 (U = 1 eV on Cr)", "program": "dft", "known_error": "In our tests on 74 crystals, none a known magnet or with a U, 83 quadrupole couplings lay typically 10% from the measured ones, but small ones can be far off, and in four salts with nearly degenerate d orbitals Fe's Mössbauer splittings were mostly 1.6 to 3 times too large."}, "notes": ["The gradients are for atoms at rest. Vzz is the tensor's principal value of largest size. A coupling is the size of eQVzz/h, for the isotope's tabulated quadrupole moment Q (Stone, IAEA, INDC(NDS)-0833, 2021). A site's number counts its element's sites in the structure's order.", "Spin–orbit coupling is left out, which can move the gradients at and beside I. In our tests it moved some heavy elements' by next to nothing, and Bi's in Bi₂Se₃ by over half.", "The gradients are those of the magnetic state, whose order, uneven filling of the orbitals or slight distortion can give a site a gradient or an asymmetry that the structure's symmetry forbids. Where it makes a site's atoms differ, the largest is given. An NQR line leaves out the hyperfine field of that order, which would split it.", "The remaining notes are on the crystal's structure and ground state.", "A real form can lie above another if it is made at high pressure or temperature. DFT can also misrank two forms, as r²SCAN puts rutile above anatase, and hcp Co above bcc.", "In our tests on five chlorides and bromides, the gap in r²SCAN with a U was up to 1.5 eV too narrow.", "r²SCAN+U+rVV10 can choose the wrong magnetic order, or give one to a crystal that really has none."], "caution": "Some of these results are doubtful; see the notes after them.", "values": {"sites": {"Rb": {"Vzz_1e21_V_per_m2": -1.82, "asymmetry": 0.88, "isotope": "87Rb", "quadrupole_coupling_size_MHz": 5.88, "highest_NQR_line_MHz": 3.3}, "Cr1": {"Vzz_1e21_V_per_m2": -5.68, "asymmetry": 0.36, "isotope": "53Cr", "quadrupole_coupling_size_MHz": 20.6, "highest_NQR_line_MHz": 10.5}, "Cr2": {"Vzz_1e21_V_per_m2": -6.42, "asymmetry": 0.03, "isotope": "53Cr", "quadrupole_coupling_size_MHz": 23.3, "highest_NQR_line_MHz": 11.6}, "I1": {"Vzz_1e21_V_per_m2": -24.5, "asymmetry": 0.23, "Vzz_axis": "at 86° to its shortest bond (to Cr)", "isotope": "127I", "quadrupole_coupling_size_MHz": 407, "highest_NQR_line_MHz": 121}, "I2": {"Vzz_1e21_V_per_m2": 21.2, "asymmetry": 0.67, "Vzz_axis": "towards a neighbouring Cr", "isotope": "127I", "quadrupole_coupling_size_MHz": 353, "highest_NQR_line_MHz": 98.5}, "I3": {"Vzz_1e21_V_per_m2": 22.2, "asymmetry": 0.58, "Vzz_axis": "towards a neighbouring Cr", "isotope": "127I", "quadrupole_coupling_size_MHz": 369, "highest_NQR_line_MHz": 105}}}, "structure": {"cell": {"a": 13.615, "b": 7.961, "c": 14.181, "beta": 96.84}, "sites": [["Rb", "8f", 0.1607, 0.4783, 0.3681], ["Cr", "4a", 0, 0, 0], ["Cr", "4e", 0, 0.9689, 0.25], ["I", "8f", 0.0832, 0.2173, 0.1439], ["I", "8f", 0.088, 0.2726, 0.6474], ["I", "8f", 0.1713, 0.0138, 0.9144]], "relaxed_in": "r²SCAN+U+rVV10 (U = 1 eV on Cr)", "starting_structure": "a measured one from the Crystallography Open Database"}, "ground_state": {"method": "r²SCAN+U+rVV10", "program": "dft", "energy_above_hull_meV_per_atom": 16, "magnetic_order": "ferrimagnetic"}, "notes_on_the_results": {"notes": ["By Löwdin's projections, I1's p orbital along the axis of Vzz holds 1.93 electrons, and the two across it 1.76 each on average; I2's p orbital along the axis of Vzz holds 1.73 electrons, and the two across it 1.90 each on average; I3's p orbital along the axis of Vzz holds 1.73 electrons, and the two across it 1.90 each on average. These counts move charge from anions to cations, so they compare only between sites with like neighbours, and to about 0.03 electron. In our tests an imbalance of under 0.2 electron followed the gradient poorly.", "Where the asymmetry is near 1, Vzz's sign and axis say little.", "The remaining notes are on the crystal's structure and ground state.", "The crystal's relaxation began in space group C2 with 20 atoms in the primitive cell, and ended within 0.03 Å of the higher symmetry of space group C2/c.", "The crystal lies 16 meV per atom above another structure of this formula, one from our own calculations in space group P2_1/c.", "Its opposed Cr moments are equal, as in an antiferromagnet, and it counts as ferrimagnetic only because no symmetry relates their sites.", "The electrons with a U may settle in several states, and this is the lowest that a search found in this cell."]}, "run_times": {"this_property": ["r²SCAN+U+rVV10 single point with electric field gradients (20 atoms, 72 k-points, spin-polarised): 2.3 min on 16 vCPUs (AMD EPYC).", "r²SCAN+U+rVV10 single point (20 atoms, 72 k-points, spin-polarised): 2.5 min on 16 vCPUs (AMD EPYC).", "Together these used 76 vCPU-minutes."]}}